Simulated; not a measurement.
{"formula": "MnRuIrGe", "space_group": "F-43m", "property": "altermagnetism and spin splitting", "method": {"name": "r²SCAN", "program": "dft", "known_error": "Its classing of a given order agreed with a second analysis for all 137 antiferromagnets in our tests, so it is as sure as the calculated order and structure."}, "notes": ["The values leave out spin–orbit coupling.", "The remaining notes are on the crystal's structure and ground state.", "r²SCAN can give a metal moments that are too large, or that the real one lacks, and can choose the wrong order."], "caution": "The crystal's structure or ground state is in some doubt; see the notes after the results.", "structure": {"cell": {"a": 6.023}, "sites": [["Mn", "4a", 0, 0, 0], ["Ru", "4c", 0.25, 0.25, 0.25], ["Ir", "4d", 0.75, 0.75, 0.75], ["Ge", "4b", 0.5, 0.5, 0.5]], "relaxed_in": "r²SCAN", "starting_structure": "a calculated one from the Alexandria database"}, "values": {"is_altermagnet": false, "largest_spin_moment_within_a_sphere_μB": 3.68}, "ground_state": {"method": "r²SCAN", "program": "dft", "energy_above_hull_meV_per_atom": 19, "magnetic_order": "antiferromagnetic"}, "notes_on_the_results": {"notes": ["In the calculated order, spins are opposed in 1/4 of the Mn–Mn pairs at 4.26 Å and in half at 6.02 Å. The real crystal's pattern can be another.", "It isn't an altermagnet, since a translation takes one spin's atoms to the other's, which makes the two spins' bands the same at every k-point. None of the orders that were searched is one.", "The remaining notes are on the crystal's structure and ground state.", "In its magnetic order, a distortion strains the crystal by up to 0.2% and shifts atoms by up to 0.03 Å, which is averaged out in the structure that is given."]}}